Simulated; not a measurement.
{"formula": "Li2Fe3PtO8", "space_group": "R-3m", "property": "magnetic ground state among collinear orders", "method": {"name": "r²SCAN+U (U = 2.5 eV on Fe)", "program": "dft", "known_error": "On oxides and halides with a U in our tests, it told rightly whether a magnet has a net moment or is an antiferromagnet in 158 of 184, missed measured ordered moments by 0.3 μB on average, and gave an order to 10 of 11 that really have none. Its competing phases and elements may have used any of our builds. Put on one zero, their energies agreed within 0.13 meV per atom in nine of ten, but about one magnetic run in fifty ended in another state."}, "notes": ["The moments are spins alone, and a site's is that within a sphere whose radius is about 0.4 of its atom's shortest bond.", "A label such as O1 counts that element's sites, in the structure's order.", "The values with spin–orbit coupling rest on a further run, with no atom moved and the spins started along c. All the others leave it out.", "The polarisation is averaged over about 0.1 eV."], "caution": "Some of these results are doubtful; see the notes after them.", "structure": {"cell": {"a": 5.921, "c": 14.806}, "sites": [["Li", "6c", 0, 0, 0.3691], ["Fe", "9d", 0.5, 0, 0.5], ["Pt", "3a", 0, 0, 0], ["O", "6c", 0, 0, 0.2345], ["O", "18h", 0.1521, 0.8479, 0.0858]], "relaxed_in": "r²SCAN+U (U = 2.5 eV on Fe)", "starting_structure": "a calculated one, made by putting other elements into a structure from the Materials Project or the Crystallography Open Database and relaxing it with the learned potential PET-OMat"}, "values": {"magnetic_order": "ferromagnetic", "kind_of_order_is_decided_in_this_method": false, "net_moment_μB_per_formula_unit": 14.0, "magnetisation_T": 1.09, "site_moments_μB": {"Fe": 3.9, "Pt": -0.08, "O1": 0.17, "O2": 0.16}, "spin_polarisation_at_fermi_level_percent": 100, "whole_band_gap_of_the_insulating_spin_eV": 1.88, "with_spin_orbit": {"sizes_of_spin_moments_μB": {"Fe": 3.9, "O": 0.17}, "net_spin_moment_μB_per_formula_unit": 14.04}, "without_it_on_the_same_k_points": {"sizes_of_spin_moments_μB": {"Fe": 3.9, "O": 0.16}, "net_spin_moment_μB_per_formula_unit": 14.0}, "list_of_orders": [{"order": "parallel spins", "energy_meV_per_magnetic_atom": 0}, {"order": "spins opposed in none of the Fe–Fe pairs at 2.96 Å and all at 5.22 Å", "energy_meV_per_magnetic_atom": 2.5}, {"order": "spins opposed in 2/3 of the Fe–Fe pairs at 2.96 Å and 2/3 at 5.22 Å", "energy_meV_per_magnetic_atom": 8.7}, {"order": "spins opposed in 1/3 of the Fe–Fe pairs at 2.96 Å and 5/6 at 5.22 Å", "energy_meV_per_magnetic_atom": 21}]}, "ground_state": {"method": "r²SCAN+U", "program": "dft", "energy_above_hull_meV_per_atom": 32}, "notes_on_the_results": {"notes": ["By their coarse meshes of k-points, the list's energies can be several meV off.", "The magnetic order is undecided, since the lowest states are too close to rank with confidence. One of them has opposed spins and no net moment, and the values are for another.", "This is the lowest state found from 13 collinear starts. The list's distances and energies, per Fe, are from rougher runs with fewer k-points, on the structure relaxed from parallel spins. With the full k-points, and relaxed only where that promised a gain, the best other state lies 1.3 meV per Fe higher. The list leaves out further states, from +21 up.", "The electrons with a U may settle in several states, and this is the lowest that a search found in this cell.", "The ground state's Fermi level lies about 0.5 eV below a gap of about 1.1 eV, with 1 hole between them for every 14 atoms. It is a half-metal, with its gap in the minority spin.", "The crystal comes out as a metal with its U, which suits insulators: a U favours moments, and an order of charges or orbitals that would open a gap can be missed."]}}